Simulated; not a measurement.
{"formula": "Sr3Se2S", "space_group": "Immm", "property": "spin–orbit splittings at the band edges", "method": {"name": "r²SCAN with spin–orbit coupling", "program": "dft", "known_error": "In our tests on 11 semiconductors with no atom heavier than tellurium, r²SCAN's split-off energies were typically 5% under the measured ones (in Carrier and Wei, arXiv:cond-mat/0403409), while its gaps are usually too narrow, and its spin splittings have had only one test against measurement (Sakano et al., arXiv:1205.3005)."}, "notes": ["The bands, and so the gap, were made self-consistent with spin–orbit coupling, with no atom moved.", "The crystal has an inversion, which with time reversal keeps every level twofold, so no band's spins are split.", "Coordinates of k are in the reciprocal axes of the conventional cell.", "The remaining notes are on the crystal's structure and ground state.", "The gap in r²SCAN+rVV10 is typically 20 to 30% too narrow, by our tests."], "structure": {"cell": {"a": 4.357, "b": 6.173, "c": 13.086}, "sites": [["Sr", "2a", 0, 0, 0], ["Sr", "4i", 0, 0, 0.3389], ["Se", "4j", 0.5, 0, 0.1677], ["S", "2d", 0.5, 0, 0.5]], "relaxed_in": "r²SCAN+rVV10", "starting_structure": "a calculated one from the Alexandria database"}, "values": {"r²SCAN_gap_without_the_coupling_eV": 2.67, "r²SCAN_gap_with_the_coupling_eV": 2.58, "valence_top_at": "Γ", "conduction_bottom_at": "zone-boundary point k = (0.5, 0, 0.5)", "valence_split_off_energy_eV": 0.32, "valence_spin_splitting_meV": 0, "valence_spin_splitting_coefficient_α_eV_Å": 0, "conduction_spin_splitting_meV": 0, "conduction_spin_splitting_coefficient_α_eV_Å": 0}, "ground_state": {"method": "r²SCAN+rVV10", "program": "dft", "energy_above_hull_meV_per_atom": 7, "magnetic_order": "none"}, "notes_on_the_results": {"notes": ["Without the coupling, the valence edge at Γ has three levels within 48 meV. With it, the second pair of levels there lies 35 meV lower than the first, and the third 340 meV lower. That fits one threefold level which the crystal field has split, with a split-off energy of 321 meV, though the levels' orbitals weren't examined.", "Without the coupling, the conduction edge isn't a threefold level that lies clear of the other bands, so it gets no split-off energy."]}, "run_times": {"this_property": ["r²SCAN single point, 2 runs (6 atoms): 6 s (48 k-points) and 11 s (240 k-points) on 4 vCPUs (AMD EPYC).", "r²SCAN single point with band energies, 3 runs (6 atoms, 48 k-points): from 7 s (bands at 11 k-points) to 13 s (bands at 78 k-points) on 4 vCPUs (AMD EPYC), summing to 29 s.", "r²SCAN+SOC single point with band energies (6 atoms, 48 k-points, with a search for the band edges over many further k-points): 12 s on 16 vCPUs (AMD EPYC).", "Together these used 6.3 vCPU-minutes."]}}